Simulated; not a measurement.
{"formula": "Y4N2Te2S", "space_group": "C2/m", "property": "spin–orbit splittings at the band edges", "method": {"name": "r²SCAN with spin–orbit coupling", "program": "dft", "known_error": "In our tests on 11 semiconductors with no atom heavier than tellurium, r²SCAN's split-off energies were typically 5% under the measured ones (in Carrier and Wei, arXiv:cond-mat/0403409), while its gaps are usually too narrow, and its spin splittings have had only one test against measurement (Sakano et al., arXiv:1205.3005)."}, "notes": ["The bands, and so the gap, were made self-consistent with spin–orbit coupling, with no atom moved.", "The crystal has an inversion, which with time reversal keeps every level twofold, so no band's spins are split.", "Coordinates of k are in the reciprocal axes of the conventional cell."], "caution": "The crystal's structure or ground state is in some doubt; see the notes after the results.", "structure": {"cell": {"a": 13.88, "b": 4.023, "c": 10.491, "beta": 131.75}, "sites": [["Y", "4i", 0.2406, 0, 0.3623], ["Y", "4i", 0.4493, 0, 0.1405], ["N", "4i", 0.3482, 0, 0.6412], ["Te", "4i", 0.1548, 0, 0.7596], ["S", "2a", 0, 0, 0]], "relaxed_in": "r²SCAN", "starting_structure": "a calculated one, made by putting other elements into a structure from the Materials Project or the Crystallography Open Database and relaxing it with the learned potential PET-OMat"}, "values": {"r²SCAN_gap_without_the_coupling_eV": 1.17, "r²SCAN_gap_with_the_coupling_eV": 1.12, "valence_top_at": "zone-boundary point k = (0, 0, 0.5)", "conduction_bottom_at": "near k = (0.62, 0, −0.81)", "valence_spin_splitting_meV": 0, "valence_spin_splitting_coefficient_α_eV_Å": 0, "conduction_spin_splitting_meV": 0, "conduction_spin_splitting_coefficient_α_eV_Å": 0}, "ground_state": {"method": "r²SCAN", "program": "dft", "energy_above_hull_meV_per_atom": 2, "magnetic_order": "none"}, "notes_on_the_results": {"notes": ["Without the coupling, neither edge is a threefold level that lies clear of the other bands, so no split-off energy is given.", "The remaining notes are on the crystal's structure and ground state.", "Without spin–orbit coupling, a narrow gap in r²SCAN of a compound of Sb, Te, Hg or Tl can be too wide as well as too narrow."]}, "run_times": {"this_property": ["r²SCAN+SOC single point with band energies (9 atoms, 48 k-points, with a search for the band edges over many further k-points): 13 s on 16 vCPUs (AMD EPYC)."]}}